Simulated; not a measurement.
{"formula": "KCr(PO4)F", "space_group": "Pna2_1", "property": "band gap and magnetic moments under pressure", "method": {"name": "r²SCAN+U (U = 1 eV on Cr), from cells of slightly less and more volume with the shape and atoms relaxed, at 0 K", "program": "dft", "known_error": "In our tests of r²SCAN on nine mostly stiff crystals without moments, the gap's dE/d ln V was on average 1.0 eV from the measured one and its dE/dP 7 meV per GPa, though a soft crystal's error per GPa can be many times that, and those tests say nothing of a magnet's slopes."}, "notes": ["The remaining notes are on the crystal's structure and ground state.", "In our tests on oxides, the gap in r²SCAN with a U missed measured ones by 0.5 eV on average, and was about as often too wide as too narrow.", "r²SCAN+U can choose the wrong magnetic order, or give one to a crystal that really has none."], "caution": "The crystal's structure or ground state is in some doubt; see the notes after the results.", "values": {"gap_slope_with_pressure_meV_per_GPa": 37.6, "gap_slope_with_log_volume_eV": -3.27, "least_direct_gap_slope_with_log_volume_eV": -3.45, "log_moment_slope_with_log_volume": 0.06, "hydrostatic_bulk_modulus_GPa": 86.9}, "structure": {"cell": {"a": 12.74, "b": 6.339, "c": 10.546}, "sites": [["K", "4a", 0.1045, 0.1989, 0], ["K", "4a", 0.1197, 0.7755, 0.2548], ["Cr", "4a", 0.1149, 0.499, 0.5528], ["Cr", "4a", 0.2473, 0.752, 0.8043], ["P", "4a", 0.0003, 0.3286, 0.3028], ["P", "4a", 0.1826, 0.0023, 0.5526], ["O", "4a", 0.0104, 0.5331, 0.6829], ["O", "4a", 0.0144, 0.4838, 0.4143], ["O", "4a", 0.0955, 0.8135, 0.8229], ["O", "4a", 0.0989, 0.1909, 0.2862], ["O", "4a", 0.1121, 0.1927, 0.5792], ["O", "4a", 0.1126, 0.8095, 0.5238], ["O", "4a", 0.2437, 0.5396, 0.9382], ["O", "4a", 0.2438, 0.456, 0.1655], ["F", "4a", 0.2278, 0.5296, 0.6783], ["F", "4a", 0.2276, 0.4779, 0.4252]], "relaxed_in": "r²SCAN+U (U = 1 eV on Cr)", "starting_structure": "a measured one from the Crystallography Open Database"}, "ground_state": {"method": "r²SCAN+U", "program": "dft", "energy_above_hull_meV_per_atom": 0, "band_gap_eV": 2.87, "magnetic_order": "ferromagnetic", "kind_of_order_is_decided_in_this_method": false}, "notes_on_the_results": {"notes": ["With 2% less and more volume (steps of 0.02 in ln V), and the shape and atoms relaxed, in the same magnetic order, the pressure changes by +1.80 and −1.67 GPa, which is a bulk modulus of 86.9 GPa. Each 1% of volume changes a by 0.37%, b by 0.34% and c by 0.29%.", "The r²SCAN+U gap changes by +64 meV when squeezed and by −67 meV when stretched, so dE/d ln V is −3.27 eV and dE/dP is 37.6 meV per GPa.", "The least direct gap changes by +67 meV when squeezed and by −71 meV when stretched, so its dE/d ln V is −3.45 eV and its dE/dP is 39.7 meV per GPa.", "The integral of the spin density's size, which is 0.39 μB per atom, changes by −0.11% when squeezed and by +0.12% when stretched, so d ln m/d ln V is 0.06. The net moment doesn't change.", "The remaining notes are on the crystal's structure and ground state.", "The magnetic order is undecided, since the lowest states are too close to rank with confidence.", "The gap depends on the order: in r²SCAN+U and on the same k-points, another state, with opposed spins and no net moment, has a gap that is 0.10 eV wider."]}, "run_times": {"this_property": ["r²SCAN+U relaxation in a fixed cell, 6 runs (64 atoms, 54 k-points, spin-polarised): from 88 s (3 steps) to 6.2 min (5 steps) on 16 vCPUs, summing to 21 min.", "r²SCAN+U single point with band energies, 3 runs (64 atoms, 54 k-points, spin-polarised): from 68 s (bands at 23 k-points) to 74 s (bands at 22 k-points) on 16 vCPUs (AMD EPYC), summing to 3.6 min.", "Together these used 6.5 vCPU-hours."]}}